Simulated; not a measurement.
{"formula": "SrCa2YS4", "space_group": "P2/m", "property": "surface energy and work function", "of": {"face": "(1 0 -1)", "terminations": ["SrCaS2, with CaYS2 at 2.86 Å beneath it as cut", "CaYS2, with SrCaS2 at 2.86 Å beneath it as cut"]}, "method": {"name": "r²SCAN on a slab", "program": "dft", "known_error": "In our r²SCAN tests, work functions were 0.2 eV too low on average and up to 0.7 (37 faces of 16 crystals), and five elements' mean surface energies within 21% of measurement; compounds' are untested."}, "notes": ["The surface stress is rough: in our test on one face of a metal, it went from 0.8 to 1.9 N/m with the mesh and the thickness.", "The cut breaks 6.1 Ca–S (2.81 to 2.91 Å), 3.1 Sr–S (2.91 Å) and 3.1 Y–S (2.81 Å) bonds per nm², for the two new faces together.", "The slab's two sides differ, so its energy and stress are their means, and any pair of numbers is in the order of the terminations.", "The slab is bare and stoichiometric. A learned potential (PET-OMat) chose its cut and starting positions, from which r²SCAN relaxed it, with its middle held. A reconstruction may have been missed, and no other thickness was tried."], "structure": {"cell": {"a": 6.992, "b": 4.033, "c": 7.036, "beta": 109.28}, "sites": [["Sr", "1a", 0, 0, 0], ["Ca", "1e", 0.5, 0.5, 0], ["Ca", "1g", 0.5, 0, 0.5], ["Y", "1f", 0, 0.5, 0.5], ["S", "2m", 0.2486, 0, 0.7392], ["S", "2n", 0.2554, 0.5, 0.2639]], "relaxed_in": "r²SCAN", "starting_structure": "a calculated one from the Alexandria database", "slab": {"atoms": 24, "thickness_A": 17.2, "surface_cell": {"a": 4.03, "b": 8.12, "gamma": 90.0}}}, "values": {"mean_surface_energy_J_per_m2": 0.56, "work_function_eV": [1.51, 1.95], "mean_tensile_surface_stress_averaged_over_directions_N_per_m": 1.1, "outer_atoms_move_out_from_slab_middle_A": [{"S": -0.01, "Sr": 0.03, "Ca": -0.09}, {"S": 0.09, "Ca": -0.11, "Y": -0.19}]}, "ground_state": {"method": "r²SCAN", "program": "dft", "energy_above_hull_meV_per_atom": 40, "magnetic_order": "none"}, "run_times": {"this_property": ["The learned potential PET-OMat, first guess at the structure, which DFT may not use (8 atoms): 6 s on 4 vCPUs (AMD EPYC).", "The learned potential PET-OMat, screening and relaxations of candidate slabs, 4 runs (at most 112 atoms): from 26 s (1 face) to 1.8 min (14 faces) on 16 vCPUs (Intel Xeon), summing to 3.2 min.", "r²SCAN relaxation in a fixed cell, 3 runs (cell with vacuum): from 38 s (32 atoms, 30 k-points, 4 steps) to 62 s (24 atoms, 45 k-points, 6 steps) on 16 vCPUs, summing to 2.3 min.", "r²SCAN single point, 6 runs: from 17 s (8 atoms, 1,176 k-points) to 50 s (32 atoms, 56 k-points, cell with vacuum) on 16 vCPUs, summing to 3.1 min.", "Together these used 2.3 vCPU-hours.", "These runs were for 3 cuts of its faces together."]}}